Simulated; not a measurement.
{"formula": "La8Ni2C", "space_group": "C2/m", "property": "magnetic moments under pressure", "method": {"name": "r²SCAN, from cells of slightly less and more volume with the shape and atoms relaxed, at 0 K", "program": "dft", "known_error": "In our tests of r²SCAN on three strongly magnetic metals, the net moment's fall with pressure was within 12% of the measured one in two of them, but three times too small in YFe₂, and in 29 crystals whose d ln m/d ln V was 1 or more, another meta-GGA found no magnetic order in half, and typically differed by a factor of two in the rest."}, "caution": "The crystal's structure or ground state is in some doubt; see the notes after the results.", "values": {"log_moment_slope_with_log_volume": 3.74, "hydrostatic_bulk_modulus_GPa": 21.0}, "structure": {"cell": {"a": 19.538, "b": 3.816, "c": 8.951, "beta": 92.44}, "sites": [["La", "4i", 0.1023, 0, 0.5361], ["La", "4i", 0.1342, 0, 0.9636], ["La", "4i", 0.2731, 0, 0.6742], ["La", "4i", 0.4831, 0, 0.8024], ["Ni", "4i", 0.3366, 0, 0.2791], ["C", "2a", 0, 0, 0]], "relaxed_in": "r²SCAN", "starting_structure": "a calculated one from the Alexandria database"}, "ground_state": {"method": "r²SCAN", "program": "dft", "energy_above_hull_meV_per_atom": 43, "magnetic_order": "ferromagnetic"}, "notes_on_the_results": {"notes": ["With 2% less and more volume (steps of 0.02 in ln V), and the shape and atoms relaxed, in the same magnetic order, the pressure changes by +0.42 and −0.42 GPa, which is a bulk modulus of 21.0 GPa. Each 1% of volume changes a by 0.47%, b by 0.20% and c by 0.32%, and the angles too.", "The integral of the spin density's size, which is 0.34 μB per atom, changes by −8.51% when squeezed and by +6.46% when stretched, so d ln m/d ln V is 3.74. The net moment changes by −0.047 and +0.035 μB per formula unit.", "The remaining notes are on the crystal's structure and ground state.", "DFT often gives a metal weak moments that the real one lacks, so this one's may not be real."]}, "run_times": {"this_property": ["r²SCAN relaxation in a fixed cell, 7 runs (11 atoms, 270 k-points, spin-polarised): from 4.3 min to 9.3 min (both of those: 4 steps) on 16 vCPUs (Intel Xeon), summing to 44 min."]}}